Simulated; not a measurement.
{"formula": "Ti3Ni2Si4", "space_group": "C2/m", "property": "orbital make-up of the electronic states", "method": {"name": "r²SCAN, with Löwdin's projections of the states", "program": "our DFT code", "known_error": "In our tests on 61 crystals, our DFT code and VASP agreed within 0.05 eV on a centre and 1 point on a share nine times in ten, but another choice of orbitals often changes a share by 10 to 60% of itself, and typically moves a centre by 0.1 eV, or by 0.3 for an early metal's d and 0.7 for a metal's p."}, "notes": ["Our DFT code projects the states on free atoms' orbitals, made orthogonal by Löwdin's method, and our own script averages over energy, so counts and shares are approximate.", "A shell's centre is the mean energy of the middle 80% of its filled states, over all its element's atoms, and its marks are the means around their 10% and 90% points. Its count includes its share of the bonds, so a formally empty shell has one too.", "Energies are from the Fermi level, and states are counted down to −12 eV, or −17 for Ti 3d and Si 3p. A shell may have gaps between its marks, so its centre is a mean and needn't be a level. Weight in a distant band can pull a mark far out, and the centre too.", "Densities of states are of both spins, and are converged to about 5%, except beside narrow peaks and in dips. Those at the Fermi level are averaged over about 0.1 eV, so beside a steep edge they take in its tail.", "The rest of the states lies in shells that aren't named, such as most elements' outer s, or in no orbital, as between the atoms. Most metals' empty p shells aren't projected on, so their neighbours' counts and shares take in part of that weight."], "structure": {"cell": {"a": 9.265, "b": 3.838, "c": 7.352, "beta": 111.32}, "sites": [["Ti", "2a", 0, 0, 0], ["Ti", "4i", 0.3679, 0, 0.3092], ["Ni", "4i", 0.3319, 0, 0.6663], ["Si", "4i", 0.0879, 0, 0.4111], ["Si", "4i", 0.2818, 0, 0.9332]], "relaxed_in": "r²SCAN", "starting_structure": "a calculated one from the Alexandria database"}, "values": {"filled_shells": {"Ti 3d": {"electrons_per_atom": 3.0, "centre_eV": -2.14, "lower_mark_eV": -6.0, "upper_mark_eV": -0.3}, "Ni 3d": {"electrons_per_atom": 8.9, "centre_eV": -2.78, "lower_mark_eV": -4.4, "upper_mark_eV": -1.1}, "Si 3p": {"electrons_per_atom": 3.1, "centre_eV": -4.26, "lower_mark_eV": -7.9, "upper_mark_eV": -1.5}}, "states_at_the_fermi_level_per_eV_per_atom": 0.44, "mean_states_per_eV_per_atom_in_ranges_from_the_fermi_level": {"−1.5 to 0 eV": 0.62, "−0.3 to 0 eV": 0.45, "0 to 0.3 eV": 0.53, "0 to 1.5 eV": 0.67}, "shares_at_the_fermi_level_percent": {"Ti 3d": 69, "Ni 3d": 15, "Si 3p": 9, "the rest": 7}, "states_at_the_fermi_level_per_eV_per_atom_of_its_element": {"Ti 3d": 0.9, "Ni 3d": 0.29, "Si 3p": 0.091}}, "ground_state": {"method": "r²SCAN", "program": "our DFT code", "energy_above_hull_meV_per_atom": 59, "magnetic_order": "none"}, "notes_on_the_results": {"notes": ["Within 1.5 eV of the Fermi level the density of states, per eV and atom and averaged over about 0.1 eV, is highest (1.35) at the upper end of that range. Within 1.5 eV of the Fermi level it is lowest (0.37) at +0.45 eV."]}, "run_times": {"this_property": ["Our DFT code, r²SCAN single point with density of states (9 atoms, 500 k-points, 3,610-point k-mesh for the density of states): 32 s on 16 vCPUs (AMD EPYC)."]}}